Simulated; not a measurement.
{"material": "ScB₂ on Ge(110)", "family": "metallic compounds on silicon and germanium", "design": {"semiconductor": "Ge", "face": "(110)", "contact": "ScB2"}, "name": "ScB₂ on Ge(110)", "semiconductor": "Ge", "semiconductor_face": "(110)", "contact": "ScB2", "contact_structure": "relaxed from COD 1510831", "contact_space_group": "P6/mmm", "spin": "none, so any magnetic order is left out", "terminating_element": null, "segregated_element": null, "method": "Periodic cells of alternating semiconductor and contact, each with two interfaces and its own orientation of the contact, which takes the strain. The learned potential PET-MAD chose each cell's endings and arrangement. Our DFT code then relaxed all but the semiconductor's middle in r²SCAN (PAW, 480 eV). A barrier joins r²SCAN's Fermi level to the bulk's HSE06 band edges through the electrostatic potential in that middle, with spin–orbit coupling in the valence edge. It and the interface energy are means of the cell's two interfaces. The interface energy is against the bulk semiconductor and the strained contact, whose strain energy is the learned potential's, at the chemical potentials given, which are in the middle of any range that is left free, and against the pure element for any added atoms. That with no reservoir has each cell at the potentials that favour it least, of those that the two crystals allow. A relaxation has settled once its forces are under 0.12 eV/Å and the next step promises under 0.03 eV, or once they are under 0.35 eV/Å and two steps have gained under 0.03 eV.", "check_against_measurements": {"summary": "This method failed its comparison with measurements on such contacts. Against published barriers of 12 compound contacts on Si and Ge, half of them sputtered nitrides and most with one reading, it was 0.30 eV off (root mean square). The difference between two contacts was 0.36 eV off, which is worse than the 0.26 eV of predicting none, and had the right sign in only 7 of 18 pairs that differ by 0.2 eV or more. Three of the nitrides, including the worst miss, had an amorphous layer at the interface, which the calculation lacks, but it fails without them too. SiGe and interface energies are unchecked. So these values are this method's, and aren't known to be a real contact's.", "properties": {}}, "known_limit": "In the comparison with measurements, six of the seven contacts on Ge whose electron barriers were calculated under 0.35 eV measure 0.49 to 0.60 eV. So a low calculated electron barrier on Ge, or a high one for holes, is probably not a real contact's.", "notes": ["every interface is clean and at 0 K; the search lets the outer 3 to 4 Å of each crystal mix, which for a reactive metal can take up most or all of the contact, as that may be only 11 Å thick", "the search is short and can miss the lowest arrangement, and the barriers have no image lowering or band bending", "the k-mesh is shifted to leave out the zone's centre, so states at a band's very edge aren't sampled; a negative barrier means that the Fermi level lies in the band, and its size is rough", "VASP supplied the band edges' small steps from the k-mesh to the true extrema, and the spin–orbit shift"], "electron_barrier_eV": 0.49, "hole_barrier_eV": 0.16, "hse06_band_gap_eV": 0.65, "interface_energy_J_per_m2": 0.95, "interface_energy_with_no_reservoir_J_per_m2": 2.2, "values_are": "means over the cells", "cells_without_a_result": 0, "barrier_standard_error_eV": 0.1, "barrier_standard_error_is": "from the 0.14 eV by which such a contact's cells usually scatter", "chemical_potentials_against_the_elements_eV": {"Ge": 0.0, "Sc": -1.37, "B": -0.69}, "cells": [{"contact_face": "(0001)", "contact_strains_percent": [4.3, 2.2], "area_angstrom2": 91.1, "formula": "B80Ge104Sc50", "electron_barrier_eV": 0.53, "hole_barrier_eV": 0.12, "interface_energy_J_per_m2": 0.81, "k_mesh": [6, 2, 1], "largest_force_eV_per_angstrom": 0.061, "relaxation_settled": true, "thickest_mixed_layer_angstrom": 0.0, "contact_atoms": 130, "contact_atoms_over_3.6_angstrom_from_the_semiconductors": 110, "structure_from_the_learned_potential": {"lattice_angstrom": [[0.0, 5.676, 0.0], [-16.053, 0.0, 0.0], [-3.939, -2.842, 42.723]], "species": ["B", "B", "B", "B", "B", "B", "B", "B", "B", "B", "B", "B", "B", "B", "B", "B", "B", "B", "B", "B", "Sc", "Sc", "Sc", "Sc", "Sc", "Sc", "Sc", "Sc", "Sc", "Sc", "Ge", "Ge", "Ge", "Ge", "Ge", "Ge", "Ge", "Ge", "Ge", "Ge", "Ge", "Ge", "Ge", "Ge", "Ge", "Ge", "Ge", "Ge", "Ge", "Ge", "Ge", "Ge", "Ge", "Ge", "Ge", "Ge", "Ge", "Ge", "Ge", "Ge", "Ge", "Ge", "Ge", "Ge", "Ge", "Ge", "Ge", "Ge", "Ge", "Ge", "Ge", "Ge", "Ge", "Ge", "Ge", "Ge", "Ge", "Ge", "Ge", "Ge", "Ge", "Ge", "Ge", "Ge", "Ge", "Ge", "Ge", "Ge", "Ge", "Ge", "Ge", "Ge", "Ge", "Ge", "Ge", "Ge", "Ge", "Ge", "Ge", "Ge", "Ge", "Ge", "Ge", "Ge", "Ge", "Ge", "Ge", "Ge", "Ge", "Ge", "Ge", "Ge", "Ge", "Ge", "Ge", "Ge", "Ge", "Ge", "Ge", "Ge", "Ge", "Ge", "Ge", "Ge", "Ge", "Ge", "Ge", "Ge", "Ge", "Ge", "Ge", "Ge", "Ge", "Ge", "Sc", "Sc", "Sc", "Sc", "Sc", "Sc", "Sc", "Sc", "Sc", "Sc", "B", "B", "B", "B", "B", "B", "B", "B", "B", "B", "B", "B", "B", "B", "B", "B", "B", "B", "B", "B", "Sc", "Sc", "Sc", "Sc", "Sc", "Sc", "Sc", "Sc", "Sc", "Sc", "B", "B", "B", "B", "B", "B", "B", "B", "B", "B", "B", "B", "B", "B", "B", "B", "B", "B", "B", "B", "Sc", "Sc", "Sc", "Sc", "Sc", "Sc", "Sc", "Sc", "Sc", "Sc", "B", "B", "B", "B", "B", "B", "B", "B", "B", "B", "B", "B", "B", "B", "B", "B", "B", "B", "B", "B", "Sc", "Sc", "Sc", "Sc", "Sc", "Sc", "Sc", "Sc", "Sc", "Sc"], "cartesian_positions_angstrom": [[-6.064, 2.562, -16.097], [-12.486, 4.55, -16.092], [-9.276, 2.578, -16.093], [-15.692, 4.552, -16.09], [-2.849, 2.582, -16.09], [-2.866, 4.52, -16.08], [-9.256, 4.515, -16.077], [-7.664, 5.424, -16.071], [-4.465, 5.428, -16.071], [-10.879, 1.663, -16.065], [-1.244, 1.67, -16.063], [-14.09, 1.703, -16.059], [-10.884, 5.476, -16.06], [-12.5, 2.62, -16.055], [-1.243, 5.481, -16.056], [-15.682, 2.624, -16.05], [-6.064, 4.49, -16.052], [-4.465, 1.627, -16.049], [-7.66, 1.626, -16.049], [-14.092, 5.492, -16.034], [-10.868, 3.584, -14.49], [-1.264, 3.595, -14.479], [-4.448, 3.496, -14.447], [-7.681, 3.488, -14.432], [-14.087, 3.65, -14.388], [-9.264, 0.711, -14.355], [-2.858, 0.716, -14.356], [-12.49, 0.756, -14.33], [-15.686, 0.76, -14.325], [-6.065, 0.682, -14.326], [-6.027, 2.896, -12.219], [-15.985, 4.252, -12.2], [-12.115, 4.28, -12.195], [-9.958, 2.69, -12.156], [-2.073, 2.65, -12.14], [-3.953, 4.58, -12.116], [-8.061, 4.614, -12.108], [-14.039, 2.447, -12.082], [-6.016, 1.544, -10.117], [-0.007, 5.578, -10.098], [-12.027, 5.594, -10.093], [-10.047, 1.434, -10.054], [-1.987, 1.411, -10.037], [-4.026, 0.071, -10.004], [-8.012, 0.087, -9.994], [-14.047, 1.306, -9.976], [-14.044, 2.818, -8.032], [-10.034, 2.838, -8.034], [-2.003, 2.836, -8.033], [-6.017, 2.856, -8.037], [-12.034, 4.245, -8.036], [-8.022, 4.273, -8.035], [-0.001, 4.241, -8.034], [-4.014, 4.272, -8.035], [-14.047, 1.419, -6.02], [-10.033, 1.419, -6.02], [-6.02, 1.419, -6.02], [-2.007, 1.419, -6.02], [-12.04, 0.0, -6.02], [-8.027, 0.0, -6.02], [-4.013, 0.0, -6.02], [0.0, 0.0, -6.02], [-12.04, 4.257, -4.013], [-8.027, 4.257, -4.013], [-4.013, 4.257, -4.013], [0.0, 4.257, -4.013], [-10.033, 2.838, -4.013], [-6.02, 2.838, -4.013], [-2.007, 2.838, -4.013], [-14.047, 2.838, -4.013], [-10.033, 1.419, -2.007], [-6.02, 1.419, -2.007], [-2.007, 1.419, -2.007], [-14.047, 1.419, -2.007], [-8.027, 0.0, -2.007], [-4.013, 0.0, -2.007], [0.0, 0.0, -2.007], [-12.04, 0.0, -2.007], [-8.027, 4.257, 0.0], [-4.013, 4.257, 0.0], [0.0, 4.257, 0.0], [-12.04, 4.257, 0.0], [-6.02, 2.838, 0.0], [-2.007, 2.838, 0.0], [-14.047, 2.838, 0.0], [-10.033, 2.838, 0.0], [-6.02, 1.419, 2.007], [-2.007, 1.419, 2.007], [-14.047, 1.419, 2.007], [-10.033, 1.419, 2.007], [-4.013, 0.0, 2.007], [0.0, 0.0, 2.007], [-12.04, 0.0, 2.007], [-8.027, 0.0, 2.007], [-4.013, 4.257, 4.013], [0.0, 4.257, 4.013], [-12.04, 4.257, 4.013], [-8.027, 4.257, 4.013], [-2.007, 2.838, 4.013], [-14.047, 2.838, 4.013], [-10.033, 2.838, 4.013], [-6.02, 2.838, 4.013], [-2.007, 1.419, 6.02], [-14.047, 1.419, 6.02], [-10.033, 1.419, 6.02], [-6.02, 1.419, 6.02], [0.0, 0.0, 6.02], [-12.04, 0.0, 6.02], [-8.027, 0.0, 6.02], [-4.013, 0.0, 6.02], [-8.024, 4.24, 8.034], [-12.046, 4.242, 8.035], [-0.005, 4.271, 8.034], [-4.011, 4.27, 8.034], [-10.035, 2.817, 8.031], [-6.024, 2.834, 8.034], [-14.047, 2.837, 8.033], [-2.009, 2.854, 8.038], [-10.035, 1.301, 9.972], [-0.014, 0.081, 9.997], [-4.002, 0.071, 10.004], [-6.04, 1.411, 10.04], [-14.032, 1.426, 10.047], [-12.053, 5.586, 10.096], [-8.02, 5.577, 10.101], [-2.009, 1.54, 10.118], [-10.038, 2.442, 12.08], [-16.009, 4.598, 12.108], [-4.071, 4.575, 12.114], [-5.955, 2.649, 12.142], [-14.125, 2.679, 12.148], [-11.969, 4.26, 12.194], [-8.1, 4.241, 12.199], [-2.003, 2.897, 12.218], [-1.977, 0.675, 14.331], [-8.407, 0.749, 14.33], [-11.604, 0.745, 14.335], [-14.829, 0.703, 14.358], [-5.181, 0.708, 14.36], [-10.008, 3.638, 14.392], [-0.363, 3.48, 14.436], [-3.596, 3.487, 14.448], [-6.779, 3.586, 14.483], [-13.23, 3.576, 14.489], [-10.004, 5.483, 16.034], [-0.378, 1.622, 16.047], [-1.974, 4.485, 16.049], [-3.573, 1.622, 16.05], [-8.412, 2.614, 16.05], [-6.8, 5.473, 16.055], [-11.597, 2.611, 16.054], [-13.212, 5.469, 16.058], [-10.003, 1.693, 16.058], [-13.212, 1.657, 16.062], [-6.796, 1.661, 16.063], [-0.379, 5.419, 16.069], [-3.578, 5.423, 16.069], [-14.835, 4.51, 16.073], [-5.173, 4.512, 16.078], [-5.193, 2.575, 16.089], [-14.82, 2.572, 16.09], [-11.606, 4.542, 16.087], [-8.401, 4.544, 16.088], [-1.977, 2.556, 16.095], [-0.373, 3.54, 17.854], [-14.821, 0.71, 17.854], [-3.581, 3.541, 17.854], [-1.977, 0.699, 17.854], [-6.794, 3.56, 17.852], [-5.187, 0.712, 17.854], [-10.004, 3.57, 17.847], [-8.4, 0.731, 17.849], [-13.214, 3.558, 17.853], [-11.607, 0.729, 17.849], [-14.818, 4.502, 19.6], [-13.212, 1.667, 19.599], [-1.975, 4.499, 19.601], [-0.37, 1.661, 19.601], [-5.184, 4.503, 19.6], [-3.58, 1.662, 19.601], [-8.396, 4.509, 19.599], [-6.791, 1.668, 19.6], [-11.607, 4.509, 19.599], [-10.001, 1.672, 19.599], [-14.818, 2.6, 19.602], [-13.212, 5.442, 19.599], [-1.976, 2.596, 19.604], [-0.371, 5.436, 19.604], [-5.188, 2.601, 19.602], [-3.582, 5.436, 19.604], [-8.398, 2.607, 19.598], [-6.793, 5.443, 19.599], [-11.607, 2.607, 19.598], [-10.002, 5.446, 19.597], [-0.371, 3.555, 21.365], [-14.819, 0.717, 21.364], [-3.582, 3.555, 21.365], [-1.976, 0.718, 21.365], [-6.792, 3.555, 21.363], [-5.187, 0.718, 21.364], [-10.003, 3.555, 21.361], [-8.397, 0.717, 21.362], [-13.213, 3.555, 21.362], [-11.608, 0.716, 21.361], [-14.817, 4.506, 23.123], [-13.21, 1.665, 23.122], [-1.974, 4.511, 23.123], [-0.369, 1.673, 23.123], [-5.185, 4.507, 23.123], [-3.58, 1.673, 23.124], [-8.396, 4.5, 23.122], [-6.791, 1.666, 23.122], [-11.606, 4.499, 23.121], [-10.001, 1.662, 23.121], [-14.819, 2.606, 23.124], [-13.214, 5.438, 23.122], [-1.976, 2.61, 23.126], [-0.372, 5.446, 23.126], [-5.185, 2.607, 23.124], [-3.58, 5.447, 23.126], [-8.396, 2.599, 23.119], [-6.79, 5.44, 23.123], [-11.608, 2.598, 23.119], [-10.002, 5.434, 23.12], [-0.374, 3.57, 24.878], [-14.819, 0.723, 24.872], [-3.58, 3.572, 24.879], [-1.976, 0.735, 24.879], [-6.793, 3.552, 24.873], [-5.186, 0.725, 24.874], [-10.003, 3.538, 24.873], [-8.399, 0.705, 24.871], [-13.212, 3.55, 24.872], [-11.606, 0.704, 24.871]]}, "structure_relaxed_in_r2scan": {"lattice_angstrom": [[0.0, 5.676, 0.0], [-16.053, 0.0, 0.0], [-3.94, -2.843, 42.644]], "species": ["B", "B", "B", "B", "B", "B", "B", "B", "B", "B", "B", "B", "B", "B", "B", "B", "B", "B", "B", "B", "Sc", "Sc", "Sc", "Sc", "Sc", "Sc", "Sc", "Sc", "Sc", "Sc", "Ge", "Ge", "Ge", "Ge", "Ge", "Ge", "Ge", "Ge", "Ge", "Ge", "Ge", "Ge", "Ge", "Ge", "Ge", "Ge", "Ge", "Ge", "Ge", "Ge", "Ge", "Ge", "Ge", "Ge", "Ge", "Ge", "Ge", "Ge", "Ge", "Ge", "Ge", "Ge", "Ge", "Ge", "Ge", "Ge", "Ge", "Ge", "Ge", "Ge", "Ge", "Ge", "Ge", "Ge", "Ge", "Ge", "Ge", "Ge", "Ge", "Ge", "Ge", "Ge", "Ge", "Ge", "Ge", "Ge", "Ge", "Ge", "Ge", "Ge", "Ge", "Ge", "Ge", "Ge", "Ge", "Ge", "Ge", "Ge", "Ge", "Ge", "Ge", "Ge", "Ge", "Ge", "Ge", "Ge", "Ge", "Ge", "Ge", "Ge", "Ge", "Ge", "Ge", "Ge", "Ge", "Ge", "Ge", "Ge", "Ge", "Ge", "Ge", "Ge", "Ge", "Ge", "Ge", "Ge", "Ge", "Ge", "Ge", "Ge", "Ge", "Ge", "Ge", "Ge", "Sc", "Sc", "Sc", "Sc", "Sc", "Sc", "Sc", "Sc", "Sc", "Sc", "B", "B", "B", "B", "B", "B", "B", "B", "B", "B", "B", "B", "B", "B", "B", "B", "B", "B", "B", "B", "Sc", "Sc", "Sc", "Sc", "Sc", "Sc", "Sc", "Sc", "Sc", "Sc", "B", "B", "B", "B", "B", "B", "B", "B", "B", "B", "B", "B", "B", "B", "B", "B", "B", "B", "B", "B", "Sc", "Sc", "Sc", "Sc", "Sc", "Sc", "Sc", "Sc", "Sc", "Sc", "B", "B", "B", "B", "B", "B", "B", "B", "B", "B", "B", "B", "B", "B", "B", "B", "B", "B", "B", "B", "Sc", "Sc", "Sc", "Sc", "Sc", "Sc", "Sc", "Sc", "Sc", "Sc"], "cartesian_positions_angstrom": [[-6.061, 2.572, -16.072], [-12.481, 4.546, -16.068], [-9.278, 2.578, -16.068], [-15.696, 4.546, -16.069], [-2.844, 2.58, -16.066], [-2.863, 4.529, -16.058], [-9.26, 4.526, -16.055], [-7.664, 5.427, -16.046], [-4.459, 5.43, -16.045], [-10.877, 1.671, -16.036], [-1.246, 1.675, -16.038], [-14.089, 1.697, -16.045], [-10.882, 5.464, -16.028], [-12.492, 2.606, -16.042], [-1.239, 5.468, -16.026], [-15.686, 2.61, -16.039], [-6.063, 4.503, -16.038], [-4.464, 1.644, -16.024], [-7.661, 1.643, -16.024], [-14.089, 5.477, -16.018], [-10.869, 3.58, -14.497], [-1.256, 3.59, -14.49], [-4.446, 3.499, -14.464], [-7.675, 3.493, -14.456], [-14.087, 3.636, -14.437], [-9.256, 0.716, -14.354], [-2.862, 0.718, -14.356], [-12.502, 0.74, -14.343], [-15.676, 0.742, -14.342], [-6.065, 0.695, -14.346], [-6.025, 2.876, -12.192], [-15.994, 4.267, -12.177], [-12.106, 4.288, -12.171], [-9.96, 2.701, -12.145], [-2.073, 2.668, -12.133], [-3.965, 4.537, -12.096], [-8.06, 4.557, -12.086], [-14.042, 2.509, -12.066], [-6.016, 1.53, -10.094], [-0.007, 5.594, -10.082], [-12.029, 5.607, -10.077], [-10.045, 1.437, -10.045], [-1.991, 1.419, -10.032], [-4.025, 0.061, -9.995], [-8.013, 0.074, -9.987], [-14.047, 1.327, -9.973], [-14.045, 2.827, -8.024], [-10.037, 2.841, -8.026], [-2.002, 2.839, -8.025], [-6.018, 2.858, -8.026], [-12.034, 4.247, -8.028], [-8.025, 4.267, -8.025], [-0.003, 4.244, -8.027], [-4.013, 4.266, -8.025], [-14.047, 1.419, -6.02], [-10.033, 1.419, -6.02], [-6.02, 1.419, -6.02], [-2.007, 1.419, -6.02], [-12.04, 0.0, -6.02], [-8.027, 0.0, -6.02], [-4.013, 0.0, -6.02], [0.0, 0.0, -6.02], [-12.04, 4.257, -4.013], [-8.027, 4.257, -4.013], [-4.013, 4.257, -4.013], [0.0, 4.257, -4.013], [-10.033, 2.838, -4.013], [-6.02, 2.838, -4.013], [-2.007, 2.838, -4.013], [-14.047, 2.838, -4.013], [-10.033, 1.419, -2.007], [-6.02, 1.419, -2.007], [-2.007, 1.419, -2.007], [-14.047, 1.419, -2.007], [-8.027, 0.0, -2.007], [-4.013, 0.0, -2.007], [0.0, 0.0, -2.007], [-12.04, 0.0, -2.007], [-8.027, 4.257, 0.0], [-4.013, 4.257, 0.0], [0.0, 4.257, 0.0], [-12.04, 4.257, 0.0], [-6.02, 2.838, 0.0], [-2.007, 2.838, 0.0], [-14.047, 2.838, 0.0], [-10.033, 2.838, 0.0], [-6.02, 1.419, 2.007], [-2.007, 1.419, 2.007], [-14.047, 1.419, 2.007], [-10.033, 1.419, 2.007], [-4.013, 0.0, 2.007], [0.0, 0.0, 2.007], [-12.04, 0.0, 2.007], [-8.027, 0.0, 2.007], [-4.013, 4.257, 4.013], [0.0, 4.257, 4.013], [-12.04, 4.257, 4.013], [-8.027, 4.257, 4.013], [-2.007, 2.838, 4.013], [-14.047, 2.838, 4.013], [-10.033, 2.838, 4.013], [-6.02, 2.838, 4.013], [-2.007, 1.419, 6.02], [-14.047, 1.419, 6.02], [-10.033, 1.419, 6.02], [-6.02, 1.419, 6.02], [0.0, 0.0, 6.02], [-12.04, 0.0, 6.02], [-8.027, 0.0, 6.02], [-4.013, 0.0, 6.02], [-8.023, 4.244, 8.032], [-12.044, 4.246, 8.032], [-0.001, 4.267, 8.03], [-4.013, 4.266, 8.03], [-10.034, 2.824, 8.03], [-6.024, 2.836, 8.031], [-14.043, 2.838, 8.032], [-2.008, 2.856, 8.031], [-10.032, 1.325, 9.983], [-0.013, 0.067, 10.0], [-4.001, 0.058, 10.006], [-6.034, 1.42, 10.045], [-14.034, 1.432, 10.053], [-12.05, 5.601, 10.087], [-8.018, 5.592, 10.092], [-2.009, 1.527, 10.104], [-10.037, 2.505, 12.082], [-16.016, 4.547, 12.102], [-4.058, 4.535, 12.109], [-5.952, 2.669, 12.15], [-14.119, 2.692, 12.158], [-11.976, 4.281, 12.187], [-8.085, 4.266, 12.192], [-2.002, 2.871, 12.206], [-1.974, 0.688, 14.37], [-8.416, 0.735, 14.368], [-11.589, 0.732, 14.368], [-14.834, 0.709, 14.379], [-5.175, 0.71, 14.38], [-10.003, 3.629, 14.459], [-0.362, 3.488, 14.479], [-3.591, 3.492, 14.484], [-6.782, 3.581, 14.514], [-13.221, 3.574, 14.518], [-10.002, 5.47, 16.044], [-0.378, 1.636, 16.049], [-1.976, 4.496, 16.064], [-3.575, 1.638, 16.05], [-8.405, 2.604, 16.065], [-6.797, 5.46, 16.053], [-11.599, 2.601, 16.067], [-13.208, 5.458, 16.054], [-10.003, 1.691, 16.071], [-13.215, 1.666, 16.062], [-6.792, 1.669, 16.064], [-0.373, 5.421, 16.071], [-3.578, 5.423, 16.071], [-14.831, 4.519, 16.081], [-5.175, 4.521, 16.084], [-5.193, 2.573, 16.092], [-14.812, 2.572, 16.093], [-11.611, 4.538, 16.094], [-8.396, 4.539, 16.095], [-1.976, 2.566, 16.097], [-0.37, 3.536, 17.854], [-14.819, 0.709, 17.854], [-3.581, 3.537, 17.854], [-1.976, 0.698, 17.856], [-6.791, 3.561, 17.856], [-5.186, 0.711, 17.854], [-10.002, 3.573, 17.848], [-8.399, 0.73, 17.853], [-13.213, 3.559, 17.856], [-11.606, 0.729, 17.853], [-14.819, 4.51, 19.592], [-13.214, 1.678, 19.588], [-1.976, 4.507, 19.587], [-0.371, 1.674, 19.584], [-5.186, 4.512, 19.593], [-3.58, 1.674, 19.583], [-8.398, 4.517, 19.598], [-6.791, 1.679, 19.588], [-11.608, 4.516, 19.597], [-10.002, 1.683, 19.592], [-14.818, 2.593, 19.595], [-13.212, 5.431, 19.584], [-1.975, 2.59, 19.599], [-0.37, 5.425, 19.592], [-5.186, 2.593, 19.595], [-3.581, 5.426, 19.593], [-8.397, 2.599, 19.587], [-6.792, 5.432, 19.584], [-11.607, 2.599, 19.588], [-10.002, 5.434, 19.582], [-0.37, 3.552, 21.343], [-14.818, 0.716, 21.337], [-3.581, 3.553, 21.343], [-1.975, 0.717, 21.337], [-6.791, 3.554, 21.342], [-5.186, 0.717, 21.337], [-10.002, 3.555, 21.342], [-8.396, 0.715, 21.336], [-13.213, 3.554, 21.342], [-11.608, 0.714, 21.336], [-14.818, 4.517, 23.091], [-13.212, 1.673, 23.086], [-1.976, 4.522, 23.087], [-0.371, 1.679, 23.082], [-5.187, 4.518, 23.09], [-3.58, 1.679, 23.08], [-8.398, 4.512, 23.095], [-6.792, 1.674, 23.086], [-11.607, 4.512, 23.094], [-10.002, 1.67, 23.092], [-14.819, 2.593, 23.094], [-13.212, 5.43, 23.082], [-1.975, 2.596, 23.097], [-0.37, 5.437, 23.09], [-5.185, 2.594, 23.095], [-3.58, 5.438, 23.091], [-8.396, 2.588, 23.085], [-6.791, 5.432, 23.083], [-11.607, 2.587, 23.086], [-10.002, 5.428, 23.079], [-0.372, 3.568, 24.822], [-14.818, 0.722, 24.819], [-3.579, 3.568, 24.822], [-1.975, 0.736, 24.827], [-6.791, 3.549, 24.82], [-5.186, 0.724, 24.82], [-10.002, 3.536, 24.819], [-8.396, 0.7, 24.821], [-13.212, 3.547, 24.82], [-11.607, 0.699, 24.822]]}}, {"contact_face": "(0001)", "contact_strains_percent": [4.3, -4.2], "area_angstrom2": 68.3, "formula": "B64Ge78Sc40", "electron_barrier_eV": 0.46, "hole_barrier_eV": 0.2, "interface_energy_J_per_m2": 1.09, "k_mesh": [6, 2, 1], "largest_force_eV_per_angstrom": 0.103, "relaxation_settled": true, "thickest_mixed_layer_angstrom": 0.0, "contact_atoms": 104, "contact_atoms_over_3.6_angstrom_from_the_semiconductors": 88, "structure_from_the_learned_potential": {"lattice_angstrom": [[0.0, 5.676, 0.0], [-12.04, 0.0, 0.0], [0.04, -0.005, 42.894]], "species": ["B", "B", "B", "B", "B", "B", "B", "B", "B", "B", "B", "B", "B", "B", "B", "B", "Sc", "Sc", "Sc", "Sc", "Sc", "Sc", "Sc", "Sc", "Ge", "Ge", "Ge", "Ge", "Ge", "Ge", "Ge", "Ge", "Ge", "Ge", "Ge", "Ge", "Ge", "Ge", "Ge", "Ge", "Ge", "Ge", "Ge", "Ge", "Ge", "Ge", "Ge", "Ge", "Ge", "Ge", "Ge", "Ge", "Ge", "Ge", "Ge", "Ge", "Ge", "Ge", "Ge", "Ge", "Ge", "Ge", "Ge", "Ge", "Ge", "Ge", "Ge", "Ge", "Ge", "Ge", "Ge", "Ge", "Ge", "Ge", "Ge", "Ge", "Ge", "Ge", "Ge", "Ge", "Ge", "Ge", "Ge", "Ge", "Ge", "Ge", "Ge", "Ge", "Ge", "Ge", "Ge", "Ge", "Ge", "Ge", "Ge", "Ge", "Ge", "Ge", "Ge", "Ge", "Ge", "Ge", "Sc", "Sc", "Sc", "Sc", "Sc", "Sc", "Sc", "Sc", "B", "B", "B", "B", "B", "B", "B", "B", "B", "B", "B", "B", "B", "B", "B", "B", "Sc", "Sc", "Sc", "Sc", "Sc", "Sc", "Sc", "Sc", "B", "B", "B", "B", "B", "B", "B", "B", "B", "B", "B", "B", "B", "B", "B", "B", "Sc", "Sc", "Sc", "Sc", "Sc", "Sc", "Sc", "Sc", "B", "B", "B", "B", "B", "B", "B", "B", "B", "B", "B", "B", "B", "B", "B", "B", "Sc", "Sc", "Sc", "Sc", "Sc", "Sc", "Sc", "Sc"], "cartesian_positions_angstrom": [[-10.012, 2.555, -16.143], [-3.991, 4.541, -16.144], [-6.997, 2.571, -16.128], [-0.988, 2.572, -16.128], [-0.976, 4.525, -16.13], [-7.008, 4.524, -16.128], [-8.511, 5.423, -16.113], [-11.514, 5.424, -16.113], [-2.49, 1.673, -16.112], [-5.493, 1.672, -16.111], [-3.992, 2.598, -16.107], [-10.011, 4.497, -16.108], [-5.495, 5.462, -16.099], [-2.49, 5.462, -16.097], [-11.514, 1.634, -16.097], [-8.51, 1.633, -16.095], [-5.504, 3.606, -14.462], [-11.526, 3.494, -14.462], [-2.48, 3.61, -14.457], [-8.5, 3.49, -14.458], [-0.981, 0.714, -14.366], [-7.0, 0.712, -14.366], [-10.01, 0.676, -14.349], [-3.989, 0.75, -14.348], [-4.007, 4.26, -12.217], [-10.029, 2.837, -12.215], [-6.083, 2.577, -12.12], [-1.943, 2.561, -12.121], [-0.059, 4.526, -12.123], [-7.961, 4.538, -12.12], [-4.01, 5.607, -10.121], [-10.031, 1.488, -10.122], [-6.01, 1.392, -10.01], [-12.029, 0.025, -10.007], [-2.01, 1.389, -10.008], [-8.032, 0.029, -10.004], [-10.032, 2.825, -8.047], [-4.012, 4.267, -8.047], [-6.009, 2.842, -8.028], [-2.014, 2.842, -8.028], [-8.034, 4.251, -8.027], [-12.028, 4.25, -8.027], [-2.007, 1.419, -6.02], [-10.033, 1.419, -6.02], [-6.02, 1.419, -6.02], [0.0, 0.0, -6.02], [-8.027, 0.0, -6.02], [-4.013, 0.0, -6.02], [0.0, 4.257, -4.013], [-8.027, 4.257, -4.013], [-4.013, 4.257, -4.013], [-10.033, 2.838, -4.013], [-6.02, 2.838, -4.013], [-2.007, 2.838, -4.013], [-10.033, 1.419, -2.007], [-6.02, 1.419, -2.007], [-2.007, 1.419, -2.007], [-8.027, 0.0, -2.007], [-4.013, 0.0, -2.007], [0.0, 0.0, -2.007], [-8.027, 4.257, 0.0], [-4.013, 4.257, 0.0], [0.0, 4.257, 0.0], [-6.02, 2.838, 0.0], [-2.007, 2.838, 0.0], [-10.033, 2.838, 0.0], [-6.02, 1.419, 2.007], [-2.007, 1.419, 2.007], [-10.033, 1.419, 2.007], [-4.013, 0.0, 2.007], [0.0, 0.0, 2.007], [-8.027, 0.0, 2.007], [-4.013, 4.257, 4.013], [0.0, 4.257, 4.013], [-8.027, 4.257, 4.013], [-2.007, 2.838, 4.013], [-10.033, 2.838, 4.013], [-6.02, 2.838, 4.013], [-2.007, 1.419, 6.02], [-10.033, 1.419, 6.02], [-6.02, 1.419, 6.02], [0.0, 0.0, 6.02], [-8.027, 0.0, 6.02], [-4.013, 0.0, 6.02], [-12.03, 4.25, 8.026], [-8.036, 4.249, 8.025], [-2.016, 2.842, 8.027], [-6.01, 2.842, 8.027], [-4.014, 4.267, 8.047], [-10.035, 2.825, 8.046], [-8.033, 0.031, 10.0], [-2.011, 1.382, 10.001], [-12.031, 0.018, 10.012], [-6.012, 1.395, 10.012], [-10.032, 1.484, 10.12], [-4.013, 5.605, 10.123], [-7.967, 4.543, 12.115], [-1.944, 2.545, 12.117], [-0.068, 4.503, 12.121], [-6.095, 2.588, 12.12], [-10.022, 2.84, 12.211], [-4.006, 4.245, 12.216], [-3.955, 0.738, 14.35], [-9.975, 0.672, 14.352], [-0.95, 0.707, 14.368], [-6.967, 0.702, 14.368], [-8.466, 3.479, 14.455], [-2.447, 3.604, 14.456], [-11.492, 3.492, 14.469], [-5.471, 3.593, 14.471], [-8.473, 1.627, 16.091], [-11.478, 1.628, 16.093], [-2.455, 5.456, 16.094], [-5.459, 5.454, 16.096], [-9.974, 4.493, 16.102], [-3.955, 2.589, 16.106], [-5.457, 1.662, 16.107], [-2.455, 1.666, 16.108], [-11.478, 5.421, 16.109], [-8.475, 5.417, 16.11], [-6.973, 4.518, 16.122], [-0.954, 2.566, 16.124], [-0.942, 4.521, 16.126], [-6.962, 2.562, 16.127], [-3.955, 4.534, 16.139], [-9.976, 2.549, 16.139], [-0.945, 0.706, 17.904], [-11.48, 3.537, 17.906], [-3.955, 0.714, 17.904], [-2.45, 3.549, 17.906], [-6.965, 0.704, 17.904], [-5.46, 3.548, 17.906], [-9.975, 0.696, 17.904], [-8.47, 3.536, 17.906], [-11.478, 1.658, 19.67], [-9.973, 4.496, 19.669], [-2.448, 1.662, 19.671], [-0.942, 4.499, 19.67], [-5.458, 1.662, 19.671], [-3.953, 4.501, 19.671], [-8.468, 1.657, 19.669], [-6.963, 4.498, 19.67], [-11.478, 5.423, 19.672], [-9.973, 2.583, 19.672], [-2.448, 5.427, 19.671], [-0.944, 2.586, 19.672], [-5.458, 5.427, 19.671], [-3.953, 2.589, 19.67], [-8.468, 5.422, 19.672], [-6.963, 2.586, 19.672], [-0.943, 0.706, 21.448], [-11.478, 3.542, 21.447], [-3.953, 0.708, 21.448], [-2.448, 3.545, 21.448], [-6.963, 0.705, 21.448], [-5.458, 3.545, 21.447], [-9.973, 0.703, 21.448], [-8.468, 3.541, 21.447], [-11.476, 1.658, 23.22], [-9.972, 4.496, 23.22], [-2.446, 1.662, 23.219], [-0.941, 4.499, 23.219], [-5.457, 1.662, 23.219], [-3.952, 4.502, 23.219], [-8.467, 1.658, 23.22], [-6.962, 4.499, 23.219], [-11.477, 5.423, 23.219], [-9.972, 2.583, 23.22], [-2.447, 5.428, 23.221], [-0.942, 2.586, 23.22], [-5.457, 5.428, 23.221], [-3.952, 2.59, 23.222], [-8.467, 5.423, 23.219], [-6.961, 2.586, 23.22], [-0.942, 0.707, 24.992], [-11.478, 3.537, 24.989], [-3.953, 0.716, 24.992], [-2.447, 3.551, 24.989], [-6.963, 0.706, 24.992], [-5.458, 3.55, 24.99], [-9.972, 0.696, 24.992], [-8.467, 3.537, 24.989]]}, "structure_relaxed_in_r2scan": {"lattice_angstrom": [[0.0, 5.676, 0.0], [-12.04, 0.0, 0.0], [0.038, -0.005, 42.827]], "species": ["B", "B", "B", "B", "B", "B", "B", "B", "B", "B", "B", "B", "B", "B", "B", "B", "Sc", "Sc", "Sc", "Sc", "Sc", "Sc", "Sc", "Sc", "Ge", "Ge", "Ge", "Ge", "Ge", "Ge", "Ge", "Ge", "Ge", "Ge", "Ge", "Ge", "Ge", "Ge", "Ge", "Ge", "Ge", "Ge", "Ge", "Ge", "Ge", "Ge", "Ge", "Ge", "Ge", "Ge", "Ge", "Ge", "Ge", "Ge", "Ge", "Ge", "Ge", "Ge", "Ge", "Ge", "Ge", "Ge", "Ge", "Ge", "Ge", "Ge", "Ge", "Ge", "Ge", "Ge", "Ge", "Ge", "Ge", "Ge", "Ge", "Ge", "Ge", "Ge", "Ge", "Ge", "Ge", "Ge", "Ge", "Ge", "Ge", "Ge", "Ge", "Ge", "Ge", "Ge", "Ge", "Ge", "Ge", "Ge", "Ge", "Ge", "Ge", "Ge", "Ge", "Ge", "Ge", "Ge", "Sc", "Sc", "Sc", "Sc", "Sc", "Sc", "Sc", "Sc", "B", "B", "B", "B", "B", "B", "B", "B", "B", "B", "B", "B", "B", "B", "B", "B", "Sc", "Sc", "Sc", "Sc", "Sc", "Sc", "Sc", "Sc", "B", "B", "B", "B", "B", "B", "B", "B", "B", "B", "B", "B", "B", "B", "B", "B", "Sc", "Sc", "Sc", "Sc", "Sc", "Sc", "Sc", "Sc", "B", "B", "B", "B", "B", "B", "B", "B", "B", "B", "B", "B", "B", "B", "B", "B", "Sc", "Sc", "Sc", "Sc", "Sc", "Sc", "Sc", "Sc"], "cartesian_positions_angstrom": [[-10.012, 2.56, -16.121], [-3.992, 4.536, -16.121], [-6.997, 2.571, -16.113], [-0.987, 2.572, -16.113], [-0.977, 4.525, -16.113], [-7.008, 4.524, -16.113], [-8.508, 5.423, -16.087], [-11.516, 5.423, -16.086], [-2.488, 1.673, -16.087], [-5.496, 1.673, -16.086], [-3.992, 2.586, -16.093], [-10.012, 4.51, -16.092], [-5.494, 5.447, -16.071], [-2.489, 5.448, -16.072], [-11.515, 1.649, -16.071], [-8.509, 1.649, -16.072], [-5.503, 3.602, -14.483], [-11.523, 3.494, -14.483], [-2.481, 3.605, -14.481], [-8.501, 3.491, -14.481], [-0.983, 0.71, -14.371], [-7.003, 0.711, -14.371], [-10.011, 0.681, -14.365], [-3.991, 0.739, -14.364], [-4.006, 4.258, -12.178], [-10.026, 2.837, -12.178], [-6.079, 2.605, -12.11], [-1.942, 2.597, -12.106], [-0.059, 4.491, -12.111], [-7.963, 4.498, -12.106], [-4.011, 5.616, -10.098], [-10.031, 1.481, -10.097], [-6.01, 1.399, -10.003], [-12.03, 0.022, -10.004], [-2.011, 1.395, -9.999], [-8.031, 0.026, -10.0], [-10.032, 2.832, -8.034], [-4.012, 4.266, -8.035], [-6.01, 2.845, -8.02], [-2.014, 2.846, -8.02], [-8.033, 4.25, -8.021], [-12.03, 4.251, -8.021], [-2.007, 1.419, -6.02], [-10.033, 1.419, -6.02], [-6.02, 1.419, -6.02], [0.0, 0.0, -6.02], [-8.027, 0.0, -6.02], [-4.013, 0.0, -6.02], [0.0, 4.257, -4.013], [-8.027, 4.257, -4.013], [-4.013, 4.257, -4.013], [-10.033, 2.838, -4.013], [-6.02, 2.838, -4.013], [-2.007, 2.838, -4.013], [-10.033, 1.419, -2.007], [-6.02, 1.419, -2.007], [-2.007, 1.419, -2.007], [-8.027, 0.0, -2.007], [-4.013, 0.0, -2.007], [0.0, 0.0, -2.007], [-8.027, 4.257, 0.0], [-4.013, 4.257, 0.0], [0.0, 4.257, 0.0], [-6.02, 2.838, 0.0], [-2.007, 2.838, 0.0], [-10.033, 2.838, 0.0], [-6.02, 1.419, 2.007], [-2.007, 1.419, 2.007], [-10.033, 1.419, 2.007], [-4.013, 0.0, 2.007], [0.0, 0.0, 2.007], [-8.027, 0.0, 2.007], [-4.013, 4.257, 4.013], [0.0, 4.257, 4.013], [-8.027, 4.257, 4.013], [-2.007, 2.838, 4.013], [-10.033, 2.838, 4.013], [-6.02, 2.838, 4.013], [-2.007, 1.419, 6.02], [-10.033, 1.419, 6.02], [-6.02, 1.419, 6.02], [0.0, 0.0, 6.02], [-8.027, 0.0, 6.02], [-4.013, 0.0, 6.02], [-12.031, 4.251, 8.026], [-8.034, 4.25, 8.024], [-2.015, 2.844, 8.024], [-6.01, 2.842, 8.026], [-4.014, 4.265, 8.039], [-10.034, 2.829, 8.038], [-8.033, 0.027, 10.005], [-2.013, 1.389, 10.004], [-12.032, 0.014, 10.018], [-6.012, 1.402, 10.018], [-10.034, 1.479, 10.104], [-4.014, 5.613, 10.107], [-7.969, 4.503, 12.114], [-1.948, 2.587, 12.114], [-0.064, 4.476, 12.127], [-6.086, 2.614, 12.128], [-10.022, 2.832, 12.191], [-4.002, 4.255, 12.191], [-3.952, 0.733, 14.385], [-9.972, 0.677, 14.385], [-0.948, 0.706, 14.392], [-6.968, 0.704, 14.391], [-8.465, 3.483, 14.496], [-2.445, 3.603, 14.497], [-11.486, 3.493, 14.506], [-5.466, 3.593, 14.506], [-8.473, 1.643, 16.094], [-11.478, 1.644, 16.092], [-2.452, 5.443, 16.094], [-5.458, 5.441, 16.092], [-9.975, 4.504, 16.114], [-3.954, 2.582, 16.114], [-5.459, 1.667, 16.107], [-2.451, 1.669, 16.109], [-11.479, 5.418, 16.106], [-8.471, 5.417, 16.109], [-6.971, 4.517, 16.133], [-0.951, 2.568, 16.133], [-0.94, 4.519, 16.135], [-6.96, 2.566, 16.135], [-3.955, 4.53, 16.142], [-9.975, 2.555, 16.142], [-0.945, 0.706, 17.908], [-11.479, 3.534, 17.905], [-3.955, 0.719, 17.909], [-2.45, 3.553, 17.904], [-6.965, 0.704, 17.908], [-5.459, 3.551, 17.905], [-9.975, 0.691, 17.909], [-8.47, 3.533, 17.904], [-11.479, 1.675, 19.657], [-9.975, 4.51, 19.66], [-2.449, 1.678, 19.663], [-0.945, 4.513, 19.664], [-5.46, 1.678, 19.664], [-3.955, 4.515, 19.67], [-8.47, 1.674, 19.657], [-6.964, 4.512, 19.663], [-11.48, 5.408, 19.664], [-9.974, 2.571, 19.67], [-2.45, 5.411, 19.657], [-0.944, 2.573, 19.663], [-5.459, 5.411, 19.657], [-3.954, 2.576, 19.66], [-8.469, 5.408, 19.663], [-6.965, 2.573, 19.664], [-0.944, 0.705, 21.428], [-11.48, 3.54, 21.428], [-3.954, 0.71, 21.428], [-2.448, 3.546, 21.428], [-6.964, 0.705, 21.428], [-5.46, 3.546, 21.428], [-9.974, 0.701, 21.428], [-8.468, 3.54, 21.428], [-11.479, 1.675, 23.198], [-9.974, 4.51, 23.195], [-2.448, 1.678, 23.191], [-0.944, 4.513, 23.192], [-5.46, 1.678, 23.192], [-3.954, 4.515, 23.185], [-8.469, 1.675, 23.198], [-6.964, 4.513, 23.191], [-11.48, 5.408, 23.192], [-9.974, 2.571, 23.185], [-2.449, 5.411, 23.197], [-0.944, 2.573, 23.191], [-5.459, 5.411, 23.198], [-3.954, 2.576, 23.195], [-8.468, 5.408, 23.191], [-6.964, 2.573, 23.191], [-0.944, 0.705, 24.945], [-11.478, 3.534, 24.948], [-3.954, 0.719, 24.943], [-2.45, 3.553, 24.948], [-6.964, 0.705, 24.945], [-5.458, 3.552, 24.948], [-9.974, 0.691, 24.943], [-8.47, 3.534, 24.948]]}}], "notes_on_the_results": {"notes": ["the search could add or remove atoms at the chemical potentials given, as if from a reservoir, and the interface energy includes what that gained; had the two crystals been their only source, with pure elements left over, the same cells would give 2.20 J/m², or less if those elements reacted in turn"]}, "run_times": ["structure search with the learned potential PET-MAD, 7 runs (168 to 240 atoms): 819 to 1,236 s each on 16 vCPUs (AMD EPYC).", "r²SCAN relaxation in our DFT code (234 atoms): 168 s on 60 vCPUs (Intel Xeon).", "r²SCAN single point in our DFT code (234 atoms): 459 s on 60 vCPUs (AMD EPYC).", "r²SCAN relaxation in our DFT code (182 atoms): 253 s on 16 vCPUs (AMD EPYC).", "r²SCAN single point in our DFT code (182 atoms): 260 s on 16 vCPUs (AMD EPYC)."]}